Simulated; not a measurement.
{"material": "monolayer GeSe on Ti(0001)", "family": "contacts to monolayer semiconductors", "design": {"channel": "GeSe", "contact": "Ti", "face": null}, "system": "monolayer GeSe on Ti(0001)", "channel": "GeSe", "contact": "Ti", "contact_structure": "hcp", "contact_face": "(0001)", "method": "One unstrained sheet on a slab of the contact, relaxed in r²SCAN+rVV10 by our DFT code, with 0.1 eV of Gaussian smearing, from a structure that the learned potential PET-MAD had chosen and relaxed. The free sheet's HSE06 band edges, with spin–orbit shifts from r²SCAN in VASP, are placed by the electrostatic potential at the sheet's innermost atoms. The values are the cells' weighted mean.", "check_against_measurements": {"summary": "Against published spectra of 18 monolayers on clean conductors (such as those of Bruix et al.), hole barriers were 0.20 eV off (root mean square, and 0.64 at worst), and the change from one channel to another 0.13 eV off, while three monolayer transistors' electron barriers (Xing et al. and Liu et al.) were 0.16 to 0.63 eV under the calculated ones. The change from one contact to another is much less sure: in those spectra it was 0.23 eV off, no better than predicting no change (0.20), and in devices, mostly of thicker flakes that were calculated as one sheet, it was 0.34 eV off against 0.42, a gain that rests on one laboratory's series, with only 5 of 14 large calculated changes measured at half their size or more. One more measured contact gave no result, as its relaxation didn't settle. A later comparison, with one spectrum each of MoSSe, WSSe, PtTe₂, phosphorene, arsenene and PbI₂ (such as that of Sakano et al.), was worse: their hole barriers were 0.38 eV off (0.73 for phosphorene), and a change of channel 0.41 eV, against 0.73 for predicting none. Beyond those, only the dichalcogenides of Mo and W, PtSe₂, InSe and GaSe were compared. The other properties, the metallic compounds and most of the other contacts weren't.", "properties": {"electron barrier": {"bar": "missed, with an error of 0.23 eV in a change of contact in spectra, against 0.20 for predicting no change, though it met the bar in devices and, over all the spectra, for a change of channel", "least_change_taken_as_resolved": "0.45 eV"}, "hole barrier": {"bar": "missed, with an error of 0.23 eV in a change of contact in spectra, against 0.20 for predicting no change, though it met the bar in devices and, over all the spectra, for a change of channel", "least_change_taken_as_resolved": "0.45 eV"}}, "failed": {"a barrier's change between two contacts, against spectra": "an error in a change of 0.23 eV, against a bar of 0.40 and 0.20 for predicting no change, though it beat that against devices"}}, "limits": "This is an ideal, clean and static contact to an undoped sheet, unlike a metal that is evaporated straight onto one. The free sheet's edges are moved rigidly, which leaves out the contact's screening of the gap and the mixing of their states. Barriers read from transistors can be far lower. Only pure Fe, Co and Ni have spin, and no charge density wave is looked for. The sheet can shift one thin slab's work function by up to about 0.3 eV.", "caution": "Some of these results are doubtful; see the notes after them.", "definitions": "The electron barrier is the sheet's conduction edge less the Fermi level, and the hole barrier the Fermi level less its valence edge. The spacing is between the two facing planes of atoms. The work of separation parts the two without letting either relax.", "free_sheet": {"structure": "puckered", "lattice_A": [3.768, 4.628], "ionisation_energy_eV": 5.114, "electron_affinity_eV": 3.244}, "values": {"electron_barrier_eV": 1.127, "hole_barrier_eV": 0.743, "work_function_of_slab_underside_eV": 4.591, "vacuum_level_change_on_adding_sheet_eV": 0.155, "rigid_work_of_separation_J_per_m2": 4.854, "spacing_between_outer_planes_A": 2.048}, "cells": [{"contact_thickness": "4 planes", "contact_strains": [0.0348, -0.0271], "area_A2": 104.64, "weight": 0.5, "values": {"electron_barrier_eV": 1.121, "hole_barrier_eV": 0.749, "work_function_of_slab_underside_eV": 4.584, "vacuum_level_change_on_adding_sheet_eV": 0.155, "rigid_work_of_separation_J_per_m2": 4.829, "spacing_between_outer_planes_A": 2.046}, "largest_force_eV_per_A": 0.028, "structure_from_learned_potential": {"cell_A": [[7.537, 0.0, 0.0], [0.0, 13.884, 0.0], [0.0, 0.0, 26.681]], "symbols": ["Ge", "Ge", "Se", "Se", "Ge", "Ge", "Se", "Se", "Ge", "Ge", "Se", "Se", "Ge", "Ge", "Se", "Se", "Ge", "Ge", "Se", "Se", "Ge", "Ge", "Se", "Se", "Ti", "Ti", "Ti", "Ti", "Ti", "Ti", "Ti", "Ti", "Ti", "Ti", "Ti", "Ti", "Ti", "Ti", "Ti", "Ti", "Ti", "Ti", "Ti", "Ti", "Ti", "Ti", "Ti", "Ti", "Ti", "Ti", "Ti", "Ti", "Ti", "Ti", "Ti", "Ti", "Ti", "Ti", "Ti", "Ti", "Ti", "Ti", "Ti", "Ti", "Ti", "Ti", "Ti", "Ti", "Ti", "Ti", "Ti", "Ti", "Ti", "Ti", "Ti", "Ti", "Ti", "Ti", "Ti", "Ti"], "positions_A": [[4.82, 8.753, 16.223], [5.999, 11.831, 19.681], [4.203, 10.275, 19.645], [6.408, 12.116, 15.619], [4.257, 14.408, 15.948], [6.288, 16.015, 18.21], [4.796, 14.001, 18.243], [7.19, 15.303, 15.761], [5.195, 17.201, 15.905], [5.316, 22.126, 18.774], [3.688, 20.331, 19.334], [5.915, 20.383, 15.817], [7.214, 9.718, 16.055], [9.541, 12.683, 18.444], [7.819, 10.74, 18.397], [10.619, 10.714, 15.781], [9.458, 13.286, 15.955], [9.989, 16.768, 18.504], [8.471, 14.933, 19.203], [9.935, 16.816, 15.764], [7.571, 18.428, 16.002], [9.144, 20.989, 18.419], [8.132, 18.578, 18.334], [9.663, 20.949, 15.821], [5.464, 1.749, 13.82], [2.74, 0.954, 13.923], [0.093, -0.201, 13.934], [6.003, 4.854, 13.835], [3.416, 3.962, 13.765], [0.595, 2.93, 13.933], [6.638, 7.984, 13.9], [3.97, 6.963, 14.045], [1.179, 5.886, 13.854], [7.141, 10.809, 13.646], [4.435, 9.781, 13.807], [1.73, 9.001, 14.183], [4.811, 12.756, 13.839], [2.195, 11.819, 13.7], [3.768, 2.314, 11.586], [1.077, 1.322, 11.586], [5.922, 0.331, 11.586], [4.307, 5.289, 11.586], [1.615, 4.297, 11.586], [6.46, 3.306, 11.586], [4.845, 8.264, 11.586], [2.153, 7.272, 11.586], [6.998, 6.281, 11.586], [5.383, 11.239, 11.586], [2.692, 10.247, 11.586], [7.537, 9.256, 11.586], [3.23, 13.222, 11.586], [0.538, 12.231, 11.586], [5.383, 1.983, 9.175], [2.692, 0.992, 9.175], [0.0, 0.0, 9.175], [5.922, 4.958, 9.175], [3.23, 3.967, 9.175], [0.538, 2.975, 9.175], [6.46, 7.934, 9.175], [3.768, 6.942, 9.175], [1.077, 5.95, 9.175], [6.998, 10.908, 9.175], [4.307, 9.917, 9.175], [1.615, 8.925, 9.175], [4.845, 12.892, 9.175], [2.153, 11.9, 9.175], [3.768, 2.314, 7.0], [1.077, 1.322, 7.0], [5.922, 0.331, 7.0], [4.307, 5.289, 7.0], [1.615, 4.297, 7.0], [6.46, 3.306, 7.0], [4.845, 8.264, 7.0], [2.153, 7.272, 7.0], [6.998, 6.281, 7.0], [5.383, 11.239, 7.0], [2.692, 10.247, 7.0], [7.537, 9.256, 7.0], [3.23, 13.222, 7.0], [0.538, 12.231, 7.0]]}, "structure_after_dft": {"cell_A": [[7.537, 0.0, 0.0], [0.0, 13.884, 0.0], [0.0, 0.0, 26.681]], "symbols": ["Ge", "Ge", "Se", "Se", "Ge", "Ge", "Se", "Se", "Ge", "Ge", "Se", "Se", "Ge", "Ge", "Se", "Se", "Ge", "Ge", "Se", "Se", "Ge", "Ge", "Se", "Se", "Ti", "Ti", "Ti", "Ti", "Ti", "Ti", "Ti", "Ti", "Ti", "Ti", "Ti", "Ti", "Ti", "Ti", "Ti", "Ti", "Ti", "Ti", "Ti", "Ti", "Ti", "Ti", "Ti", "Ti", "Ti", "Ti", "Ti", "Ti", "Ti", "Ti", "Ti", "Ti", "Ti", "Ti", "Ti", "Ti", "Ti", "Ti", "Ti", "Ti", "Ti", "Ti", "Ti", "Ti", "Ti", "Ti", "Ti", "Ti", "Ti", "Ti", "Ti", "Ti", "Ti", "Ti", "Ti", "Ti"], "positions_A": [[5.247, 8.84, 16.121], [6.056, 12.486, 19.443], [4.075, 11.106, 19.106], [6.399, 12.159, 15.65], [4.332, 14.459, 15.901], [5.787, 16.872, 18.601], [4.751, 14.559, 18.248], [7.309, 15.255, 15.703], [5.688, 17.22, 15.972], [5.142, 22.728, 18.703], [3.374, 21.17, 19.299], [5.396, 20.194, 15.914], [7.709, 9.654, 16.13], [9.566, 12.825, 18.517], [7.863, 10.962, 18.401], [10.665, 10.698, 15.687], [9.631, 13.247, 15.963], [9.736, 17.333, 18.638], [8.029, 15.748, 19.071], [9.944, 17.027, 15.84], [7.843, 18.709, 15.844], [8.927, 21.597, 18.06], [7.98, 19.199, 18.197], [9.685, 21.082, 15.644], [5.488, 1.82, 13.803], [2.771, 0.988, 13.916], [0.089, -0.198, 13.825], [6.147, 4.931, 13.818], [3.502, 3.941, 13.784], [0.662, 2.886, 13.87], [6.649, 7.869, 13.975], [3.968, 6.981, 13.874], [1.299, 5.931, 13.7], [7.085, 10.756, 13.73], [4.415, 9.813, 13.735], [1.756, 9.066, 13.942], [4.824, 12.765, 13.802], [2.176, 11.863, 13.682], [3.768, 2.314, 11.584], [1.077, 1.322, 11.584], [5.922, 0.331, 11.584], [4.307, 5.289, 11.584], [1.615, 4.297, 11.584], [6.46, 3.306, 11.584], [4.845, 8.264, 11.584], [2.153, 7.272, 11.584], [6.998, 6.281, 11.584], [5.383, 11.239, 11.584], [2.692, 10.247, 11.584], [7.537, 9.256, 11.584], [3.23, 13.222, 11.584], [0.538, 12.231, 11.584], [5.383, 1.983, 9.184], [2.692, 0.992, 9.184], [0.0, 0.0, 9.184], [5.922, 4.958, 9.184], [3.23, 3.967, 9.184], [0.538, 2.975, 9.184], [6.46, 7.934, 9.184], [3.768, 6.942, 9.184], [1.077, 5.95, 9.184], [6.998, 10.908, 9.184], [4.307, 9.917, 9.184], [1.615, 8.925, 9.184], [4.845, 12.892, 9.184], [2.153, 11.9, 9.184], [3.768, 2.314, 7.038], [1.077, 1.322, 7.038], [5.922, 0.331, 7.038], [4.307, 5.289, 7.038], [1.615, 4.297, 7.038], [6.46, 3.306, 7.038], [4.845, 8.264, 7.038], [2.153, 7.272, 7.038], [6.998, 6.281, 7.038], [5.383, 11.239, 7.038], [2.692, 10.247, 7.038], [7.537, 9.256, 7.038], [3.23, 13.222, 7.038], [0.538, 12.231, 7.038]]}}, {"contact_thickness": "5 planes", "contact_strains": [0.0348, -0.0271], "area_A2": 104.64, "weight": 0.5, "values": {"electron_barrier_eV": 1.134, "hole_barrier_eV": 0.737, "work_function_of_slab_underside_eV": 4.598, "vacuum_level_change_on_adding_sheet_eV": 0.154, "rigid_work_of_separation_J_per_m2": 4.879, "spacing_between_outer_planes_A": 2.051}, "largest_force_eV_per_A": 0.047, "structure_from_learned_potential": {"cell_A": [[7.537, 0.0, 0.0], [0.0, 13.884, 0.0], [0.0, 0.0, 29.033]], "symbols": ["Ge", "Ge", "Se", "Se", "Ge", "Ge", "Se", "Se", "Ge", "Ge", "Se", "Se", "Ge", "Ge", "Se", "Se", "Ge", "Ge", "Se", "Se", "Ge", "Ge", "Se", "Se", "Ti", "Ti", "Ti", "Ti", "Ti", "Ti", "Ti", "Ti", "Ti", "Ti", "Ti", "Ti", "Ti", "Ti", "Ti", "Ti", "Ti", "Ti", "Ti", "Ti", "Ti", "Ti", "Ti", "Ti", "Ti", "Ti", "Ti", "Ti", "Ti", "Ti", "Ti", "Ti", "Ti", "Ti", "Ti", "Ti", "Ti", "Ti", "Ti", "Ti", "Ti", "Ti", "Ti", "Ti", "Ti", "Ti", "Ti", "Ti", "Ti", "Ti", "Ti", "Ti", "Ti", "Ti", "Ti", "Ti", "Ti", "Ti", "Ti", "Ti", "Ti", "Ti", "Ti", "Ti", "Ti", "Ti", "Ti", "Ti", "Ti", "Ti"], "positions_A": [[4.805, 8.73, 18.57], [6.01, 11.776, 22.033], [4.249, 10.185, 22.033], [6.392, 12.094, 17.948], [4.26, 14.427, 18.297], [6.278, 15.994, 20.551], [4.792, 13.975, 20.581], [7.199, 15.286, 18.09], [5.21, 17.18, 18.244], [5.351, 22.058, 21.108], [3.745, 20.229, 21.652], [5.944, 20.38, 18.134], [7.196, 9.695, 18.389], [9.53, 12.671, 20.78], [7.82, 10.714, 20.724], [10.592, 10.68, 18.141], [9.458, 13.272, 18.294], [9.975, 16.752, 20.847], [8.465, 14.906, 21.546], [9.937, 16.808, 18.117], [7.612, 18.443, 18.32], [9.196, 20.929, 20.781], [8.115, 18.549, 20.674], [9.702, 20.902, 18.172], [5.469, 1.74, 16.151], [2.739, 0.946, 16.27], [0.095, -0.217, 16.27], [5.995, 4.833, 16.176], [3.408, 3.963, 16.109], [0.595, 2.93, 16.277], [6.631, 7.992, 16.222], [3.977, 6.961, 16.377], [1.165, 5.913, 16.183], [7.153, 10.801, 15.978], [4.436, 9.786, 16.161], [1.725, 8.981, 16.561], [4.815, 12.77, 16.166], [2.204, 11.806, 16.044], [3.768, 2.314, 13.911], [1.077, 1.322, 13.911], [5.922, 0.331, 13.911], [4.307, 5.289, 13.911], [1.615, 4.297, 13.911], [6.46, 3.306, 13.911], [4.845, 8.264, 13.911], [2.153, 7.272, 13.911], [6.998, 6.281, 13.911], [5.383, 11.239, 13.911], [2.692, 10.247, 13.911], [7.537, 9.256, 13.911], [3.23, 13.222, 13.911], [0.538, 12.231, 13.911], [5.383, 1.983, 11.566], [2.692, 0.992, 11.566], [0.0, 0.0, 11.566], [5.922, 4.958, 11.566], [3.23, 3.967, 11.566], [0.538, 2.975, 11.566], [6.46, 7.934, 11.566], [3.768, 6.942, 11.566], [1.077, 5.95, 11.566], [6.998, 10.908, 11.566], [4.307, 9.917, 11.566], [1.615, 8.925, 11.566], [4.845, 12.892, 11.566], [2.153, 11.9, 11.566], [3.768, 2.314, 9.179], [1.077, 1.322, 9.179], [5.922, 0.331, 9.179], [4.307, 5.289, 9.179], [1.615, 4.297, 9.179], [6.46, 3.306, 9.179], [4.845, 8.264, 9.179], [2.153, 7.272, 9.179], [6.998, 6.281, 9.179], [5.383, 11.239, 9.179], [2.692, 10.247, 9.179], [7.537, 9.256, 9.179], [3.23, 13.222, 9.179], [0.538, 12.231, 9.179], [5.383, 1.983, 7.0], [2.692, 0.992, 7.0], [0.0, 0.0, 7.0], [5.922, 4.958, 7.0], [3.23, 3.967, 7.0], [0.538, 2.975, 7.0], [6.46, 7.934, 7.0], [3.768, 6.942, 7.0], [1.077, 5.95, 7.0], [6.998, 10.908, 7.0], [4.307, 9.917, 7.0], [1.615, 8.925, 7.0], [4.845, 12.892, 7.0], [2.153, 11.9, 7.0]]}, "structure_after_dft": {"cell_A": [[7.537, 0.0, 0.0], [0.0, 13.884, 0.0], [0.0, 0.0, 29.033]], "symbols": ["Ge", "Ge", "Se", "Se", "Ge", "Ge", "Se", "Se", "Ge", "Ge", "Se", "Se", "Ge", "Ge", "Se", "Se", "Ge", "Ge", "Se", "Se", "Ge", "Ge", "Se", "Se", "Ti", "Ti", "Ti", "Ti", "Ti", "Ti", "Ti", "Ti", "Ti", "Ti", "Ti", "Ti", "Ti", "Ti", "Ti", "Ti", "Ti", "Ti", "Ti", "Ti", "Ti", "Ti", "Ti", "Ti", "Ti", "Ti", "Ti", "Ti", "Ti", "Ti", "Ti", "Ti", "Ti", "Ti", "Ti", "Ti", "Ti", "Ti", "Ti", "Ti", "Ti", "Ti", "Ti", "Ti", "Ti", "Ti", "Ti", "Ti", "Ti", "Ti", "Ti", "Ti", "Ti", "Ti", "Ti", "Ti", "Ti", "Ti", "Ti", "Ti", "Ti", "Ti", "Ti", "Ti", "Ti", "Ti", "Ti", "Ti", "Ti", "Ti"], "positions_A": [[5.228, 8.87, 18.453], [6.041, 12.528, 21.787], [4.057, 11.148, 21.453], [6.371, 12.174, 17.992], [4.308, 14.483, 18.237], [5.75, 16.895, 20.947], [4.73, 14.58, 20.585], [7.291, 15.265, 18.046], [5.676, 17.225, 18.328], [5.116, 22.766, 21.04], [3.322, 21.241, 21.651], [5.377, 20.223, 18.251], [7.695, 9.669, 18.493], [9.551, 12.852, 20.855], [7.844, 10.999, 20.748], [10.635, 10.716, 18.038], [9.612, 13.263, 18.303], [9.699, 17.384, 20.991], [8.002, 15.792, 21.422], [9.903, 17.085, 18.195], [7.807, 18.736, 18.202], [8.897, 21.628, 20.37], [7.936, 19.248, 20.552], [9.677, 21.105, 17.982], [5.47, 1.833, 16.148], [2.749, 0.998, 16.247], [0.071, -0.189, 16.164], [6.128, 4.936, 16.169], [3.488, 3.945, 16.134], [0.646, 2.897, 16.211], [6.619, 7.886, 16.299], [3.948, 6.987, 16.205], [1.285, 5.93, 16.057], [7.068, 10.764, 16.084], [4.391, 9.842, 16.077], [1.736, 9.075, 16.276], [4.807, 12.785, 16.138], [2.166, 11.876, 16.024], [3.768, 2.314, 13.903], [1.077, 1.322, 13.903], [5.922, 0.331, 13.903], [4.307, 5.289, 13.903], [1.615, 4.297, 13.903], [6.46, 3.306, 13.903], [4.845, 8.264, 13.903], [2.153, 7.272, 13.903], [6.998, 6.281, 13.903], [5.383, 11.239, 13.903], [2.692, 10.247, 13.903], [7.537, 9.256, 13.903], [3.23, 13.222, 13.903], [0.538, 12.231, 13.903], [5.383, 1.983, 11.601], [2.692, 0.992, 11.601], [0.0, 0.0, 11.601], [5.922, 4.958, 11.601], [3.23, 3.967, 11.601], [0.538, 2.975, 11.601], [6.46, 7.934, 11.601], [3.768, 6.942, 11.601], [1.077, 5.95, 11.601], [6.998, 10.908, 11.601], [4.307, 9.917, 11.601], [1.615, 8.925, 11.601], [4.845, 12.892, 11.601], [2.153, 11.9, 11.601], [3.768, 2.314, 9.23], [1.077, 1.322, 9.23], [5.922, 0.331, 9.23], [4.307, 5.289, 9.23], [1.615, 4.297, 9.23], [6.46, 3.306, 9.23], [4.845, 8.264, 9.23], [2.153, 7.272, 9.23], [6.998, 6.281, 9.23], [5.383, 11.239, 9.23], [2.692, 10.247, 9.23], [7.537, 9.256, 9.23], [3.23, 13.222, 9.23], [0.538, 12.231, 9.23], [5.383, 1.983, 7.08], [2.692, 0.992, 7.08], [0.0, 0.0, 7.08], [5.922, 4.958, 7.08], [3.23, 3.967, 7.08], [0.538, 2.975, 7.08], [6.46, 7.934, 7.08], [3.768, 6.942, 7.08], [1.077, 5.95, 7.08], [6.998, 10.908, 7.08], [4.307, 9.917, 7.08], [1.615, 8.925, 7.08], [4.845, 12.892, 7.08], [2.153, 11.9, 7.08]]}}], "notes_on_the_results": {"notes": ["in the second cell, the atoms of the sheet's lowest plane differ in height by 0.5 Å, so the barriers are means over unlike places", "a bond in the sheet has changed by over 10%, so the barriers only say where the free sheet's edges would lie"]}, "run_times": ["starting structure from the learned potential PET-MAD, 2 runs (80 to 94 atoms): 96 to 103 s each on 16 vCPUs (AMD EPYC).", "r²SCAN+rVV10 relaxation in our DFT code, 2 runs (80 to 94 atoms): 4,823 to 5,040 s each on 16 vCPUs (AMD EPYC, Intel Xeon).", "r²SCAN+rVV10 single point in our DFT code, 2 runs (80 to 94 atoms): 100 to 159 s each on 60 vCPUs (AMD EPYC).", "r²SCAN+rVV10 single points on the whole and its two parts in our DFT code, 2 runs (80 to 94 atoms): 213 to 343 s each on 16 vCPUs (AMD EPYC)."]}